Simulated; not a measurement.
{"formula": "C9H18N2O2", "space_group": "P-1", "property": "orbital make-up of the electronic states", "method": {"name": "r²SCAN+rVV10, with Löwdin's projections of the states", "program": "our DFT code", "known_error": "In our tests on 61 crystals, our DFT code and VASP agreed within 0.05 eV on a centre and 1 point on a share nine times in ten, but another choice of orbitals often changes a share by 10 to 60% of itself, and typically moves a centre by 0.1 eV, or by 0.3 for an early metal's d and 0.7 for a metal's p."}, "notes": ["Our DFT code projects the states on free atoms' orbitals, made orthogonal by Löwdin's method, and our own script averages over energy, so counts and shares are approximate.", "A shell's centre is the mean energy of the middle 80% of its filled states, over all its element's atoms, and its marks are the means around their 10% and 90% points. Its count includes its share of the bonds, so a formally empty shell has one too.", "Energies are from the valence-band top, and states are counted down to −12 eV. A shell may have gaps between its marks, so its centre is a mean and needn't be a level. Weight in a distant band can pull a mark far out, and the centre too.", "The shares of the highest filled and the lowest empty state are means over any states that are degenerate with them. Those within 0.3 eV can differ, since a flatter band nearby can outweigh that state.", "The rest of the states lies in shells that aren't named, such as most elements' outer s, or in no orbital, as between the atoms.", "The remaining notes are on the crystal's structure and ground state.", "In a crystal of molecules, the gap in r²SCAN+rVV10 was typically 35 to 45% narrower than by G₀W₀ in our tests."], "caution": "Some of these results are doubtful; see the notes after them.", "structure": {"cell": {"a": 4.855, "b": 8.549, "c": 11.921, "alpha": 91.11, "beta": 93.38, "gamma": 91.57}, "sites": [["C", "2i", 0.0556, 0.3888, 0.294], ["C", "2i", 0.0707, 0.1082, 0.3576], ["C", "2i", 0.0934, 0.6614, 0.9089], ["C", "2i", 0.104, 0.7467, 0.6553], ["C", "2i", 0.1491, 0.3566, 0.1756], ["C", "2i", 0.203, 0.6954, 0.5416], ["C", "2i", 0.3091, 0.8515, 0.051], ["C", "2i", 0.3066, 0.2106, 0.8202], ["C", "2i", 0.4366, 0.2428, 0.7096], ["H", "2i", 0.0298, 0.1157, 0.055], ["H", "2i", 0.0709, 0.5071, 0.7078], ["H", "2i", 0.0455, 0.9861, 0.6045], ["H", "2i", 0.0271, 0.6605, 0.4841], ["H", "2i", 0.1387, 0.0646, 0.2774], ["H", "2i", 0.1267, 0.2824, 0.8293], ["H", "2i", 0.2383, 0.4178, 0.3497], ["H", "2i", 0.2549, 0.1349, 0.4129], ["H", "2i", 0.2721, 0.4567, 0.1489], ["H", "2i", 0.2791, 0.2547, 0.173], ["H", "2i", 0.2414, 0.0878, 0.8241], ["H", "2i", 0.2859, 0.7771, 0.7117], ["H", "2i", 0.29, 0.2154, 0.6385], ["H", "2i", 0.3158, 0.7902, 0.5026], ["H", "2i", 0.3377, 0.5952, 0.5489], ["H", "2i", 0.3824, 0.8285, 0.2988], ["H", "2i", 0.5009, 0.3659, 0.7052], ["H", "2i", 0.5046, 0.6454, 0.0448], ["O", "2i", 0.2555, 0.5551, 0.9256], ["O", "2i", 0.2868, 0.9831, 0.0945], ["N", "2i", 0.1183, 0.8031, 0.9639], ["N", "2i", 0.5032, 0.7521, 0.0838]], "relaxed_in": "r²SCAN+rVV10", "starting_structure": "a measured one from the Crystallography Open Database"}, "values": {"filled_shells": {"C 2p": {"electrons_per_atom": 2.9, "centre_eV": -4.16, "lower_mark_eV": -8.1, "upper_mark_eV": -1.8}, "H 1s": {"electrons_per_atom": 0.7, "centre_eV": -4.72, "lower_mark_eV": -10.2, "upper_mark_eV": -1.9}, "O 2p": {"electrons_per_atom": 4.7, "centre_eV": -2.53, "lower_mark_eV": -6.3, "upper_mark_eV": -0.2}, "N 2p": {"electrons_per_atom": 3.9, "centre_eV": -4.98, "lower_mark_eV": -10.0, "upper_mark_eV": -0.2}}, "shares_within_0.3_eV_of_the_valence_band_top_percent": {"O 2p": 45, "N 2p": 37, "C 2p": 12, "H 1s": 4, "the rest": 3}, "shares_within_0.3_eV_of_the_conduction_band_bottom_percent": {"C 2p": 55, "O 2p": 25, "N 2p": 9, "H 1s": 5, "the rest": 6}, "shares_of_the_highest_filled_state_percent": {"N 2p": 43, "O 2p": 39, "C 2p": 12, "H 1s": 4, "the rest": 2}, "shares_of_the_lowest_empty_state_percent": {"C 2p": 56, "O 2p": 24, "N 2p": 9, "H 1s": 5, "the rest": 6}}, "ground_state": {"method": "r²SCAN+rVV10", "program": "our DFT code", "energy_above_hull_meV_per_atom": 70, "magnetic_order": "none"}, "notes_on_the_results": {"notes": ["What a shell has below the lowest energy that is counted, as in the 2s bands of N, O and F, is left out, so its count can be short. That limit may run through a band here, so the marks and centres of H 1s may depend on it.", "The remaining notes are on the crystal's structure and ground state.", "Its volume ends 6% smaller than in the measured structure from which it began. The calculation leaves out thermal and zero-point expansion."]}, "run_times": {"this_property": ["Our DFT code, r²SCAN+rVV10 single point with density of states (62 atoms, 45 k-points, 420-point k-mesh for the density of states): 1.7 min on 16 vCPUs (AMD EPYC)."]}}